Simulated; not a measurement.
{"formula": "Ni5Pt7", "space_group": "C2/m", "property": "relaxed structure and formation energy", "method": {"name": "r²SCAN", "program": "dft", "known_error": "On magnetic metals in our tests, it missed measured formation enthalpies by 0.08 eV per atom and volumes by 2% on average. Its competing phases and elements may have used any of our builds. Put on one zero, their energies agreed within 0.13 meV per atom in nine of ten, but about one magnetic run in fifty ended in another state."}, "notes": ["A learned potential took the relaxation's first steps, and DFT finished it. No distortion of lower symmetry was looked for, except any that an order of spins or orbitals brings, so the crystal may be unstable against one.", "The values with spin–orbit coupling rest on a further run, with no atom moved and the spins started along c. All the others leave it out.", "The hull is built from a list of measured and predicted phases of these elements, in the same method. Most of those were relaxed by a learned potential and then loosely by DFT, which in a few left the potential's cell as it was.", "In our tests the cohesive energies of 22 transition metals missed by 0.4 eV per atom on average, and a compound carries its elements' errors in proportion.", "The states at the Fermi level are averaged over about 0.1 eV.", "A label such as Ni1 counts that element's sites, in the structure's order.", "The formation energy is relative to ferromagnetic fcc Ni and fcc Pt.", "Our list of phases has no other structure of this formula, so none was compared.", "r²SCAN can give a metal moments that are too large, or that the real one lacks, and can choose the wrong order."], "structure": {"cell": {"a": 11.318, "b": 3.772, "c": 8.574, "beta": 116.67}, "sites": [["Ni", "2a", 0, 0, 0], ["Ni", "4i", 0.1655, 0, 0.4959], ["Ni", "4i", 0.2501, 0, 0.2528], ["Pt", "2d", 0, 0.5, 0.5], ["Pt", "4i", 0.0849, 0, 0.7471], ["Pt", "4i", 0.3385, 0, 0.999], ["Pt", "4i", 0.4025, 0, 0.7374]], "relaxed_in": "r²SCAN", "before_relaxation": {"source": "a calculated one from the Alexandria database", "space_group": "C2/m", "cell": {"a": 11.404, "b": 3.799, "c": 8.611, "beta": 116.4}, "sites": [["Ni", "2a", 0, 0, 0], ["Ni", "4i", 0.1698, 0, 0.4983], ["Ni", "4i", 0.25, 0, 0.2556], ["Pt", "2d", 0, 0.5, 0.5], ["Pt", "4i", 0.0858, 0, 0.7458], ["Pt", "4i", 0.3374, 0, 0.9995], ["Pt", "4i", 0.4059, 0, 0.7409]]}}, "values": {"formation_energy_eV_per_atom": -0.083, "energy_above_hull_meV_per_atom": 45, "cohesive_energy_eV_per_atom": 5.34, "band_gap_eV": 0.0, "states_at_fermi_level_per_eV_per_atom": 0.92, "unenhanced_sommerfeld_coefficient_mJ_per_K2_per_mol_of_atoms": 2.18, "density_g_per_cm3": 16.85, "volume_Å3_per_atom": 13.63, "magnetic_order": "ferromagnetic", "kind_of_order_is_decided_in_this_method": true, "net_moment_μB_per_formula_unit": 6.84, "formation_energy_with_spin_orbit_eV_per_atom": -0.074, "band_gap_with_spin_orbit_eV": 0.0, "states_at_fermi_level_with_spin_orbit_per_eV_per_atom": 1.02, "dimensions_of_bonding": 3, "is_polar": false, "nearest_neighbours_Å": {"Ni–Pt": 2.55}, "neighbours": {"Ni1": "10 Pt (4 at 2.62, 2 at 2.74 and 4 at 2.76 Å) and 2 Ni at 2.68 Å [cuboctahedron]", "Ni2": "7 Pt at 2.55 to 2.69 Å and 5 Ni (3 at 2.66 and 2 at 2.70 Å) [cuboctahedron]", "Ni3": "8 Pt at 2.58 to 2.77 Å and 4 Ni (1 at 2.66, 1 at 2.68 and 2 at 2.70 Å) [cuboctahedron]", "Pt1": "6 Ni at 2.67 Å and 6 Pt (4 at 2.67 and 2 at 2.72 Å) [cuboctahedron]", "Pt2 and Pt3": "5 Ni at 2.62 to 2.77 Å and 7 Pt at 2.65 to 2.78 Å [cuboctahedron]", "Pt4": "7 Ni at 2.55 to 2.76 Å and 5 Pt at 2.65 to 2.78 Å [cuboctahedron]"}, "lowest_mixture_of_other_formulas": [{"formula": "NiPt2", "space_group": "I4/mmm", "share_of_atoms": 0.5, "formation_energy_eV_per_atom": -0.125, "structure_is_from": "Alexandria"}, {"formula": "NiPt", "space_group": "P4/mmm", "share_of_atoms": 0.5, "formation_energy_eV_per_atom": -0.132, "structure_is_from": "the Materials Project"}], "energy_above_that_mixture_meV_per_atom": 45}, "notes_on_the_results": {"notes": ["The relaxed crystal is itself among the listed phases, one from Alexandria."]}, "run_times": {"relaxation_and_ground_state": ["The learned potential PET-OMat, first guess at the structure, which DFT may not use (12 atoms): 9 s on 4 vCPUs (AMD EPYC).", "r²SCAN single point, 9 runs: from 20 s (12 atoms, 72 k-points, spin-polarised) to 4.3 min (24 atoms, 120 k-points, spin-polarised, light settings) on 4 vCPUs, summing to 11 min.", "r²SCAN single point, 2 runs (12 atoms, spin-polarised): 12 s (240 k-points, light settings) and 40 s (525 k-points) on 16 vCPUs (AMD EPYC).", "r²SCAN relaxation (12 atoms, 240 k-points, spin-polarised, 7 steps): 2.0 min on 4 vCPUs (AMD EPYC 9R45).", "r²SCAN single point (12 atoms, 240 k-points, spin-polarised, light settings): 2.3 min on 4 vCPUs (Intel Xeon 6975P-C).", "r²SCAN single point, 13 runs (spin-polarised): from 37 s (12 atoms, 240 k-points, light settings) to 3.5 min (24 atoms, 300 k-points) on 4 vCPUs, summing to 23 min.", "r²SCAN single point, 12 runs (spin-polarised, light settings): from 24 s (12 atoms, 240 k-points) to 3.0 min (48 atoms, 72 k-points) on 16 vCPUs, summing to 13 min.", "r²SCAN relaxation (24 atoms, 120 k-points, spin-polarised, 7 steps): 93 s on 16 vCPUs (AMD EPYC).", "r²SCAN single point with band energies (12 atoms, 525 k-points, bands at 314 k-points, spin-polarised): 58 s on 16 vCPUs (AMD EPYC).", "r²SCAN single point with density of states (12 atoms, 135 k-points, 1,080-point k-mesh for the density of states, spin-polarised): 36 s on 16 vCPUs (AMD EPYC).", "r²SCAN+SOC single point with density of states (12 atoms, 135 k-points, 1,080-point k-mesh for the density of states): 1.8 min on 16 vCPUs (AMD EPYC).", "Together these used 7.4 vCPU-hours."]}}